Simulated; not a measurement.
{"formula": "Na2AgBi", "space_group": "Cmcm", "property": "refractive index and optical absorption", "method": {"name": "r²SCAN with spin–orbit coupling, by independent particles, with the shift that would give HSE06's gap without the coupling, and without excitons, local fields or phonons", "program": "dft", "known_error": "In our tests it missed 15 measured gaps of compounds of Tl, Pb or Bi by 0.4 eV on average, mostly too low, and eight refractive indices were 4% too high."}, "notes": ["Each transition is smeared by 0.1 eV, which limits how well an onset is placed.", "The remaining notes are on the crystal's structure and ground state.", "With spin–orbit coupling a gap in r²SCAN+rVV10 is usually too narrow, so it needn't be nearer the real one than the gap without."], "caution": "The crystal's structure or ground state is in some doubt; see the notes after the results.", "structure": {"cell": {"a": 9.31, "b": 8, "c": 5.753}, "sites": [["Na", "8g", 0.1799, 0.3461, 0.25], ["Ag", "4a", 0, 0, 0], ["Bi", "4c", 0, 0.701, 0.25]], "relaxed_in": "r²SCAN+rVV10", "starting_structure": "a calculated one, made by putting other elements into a structure from the Materials Project or the Crystallography Open Database and relaxing it with the learned potential PET-OMat"}, "values": {"refractive_index_at_long_wavelengths": 3.76, "electronic_permittivity": 14.1, "refractive_index_at_589_nm": 3.67, "refractive_index_at_589_nm_by_polarisation": {"along a": 3.31, "along b": 4.37, "along c": 3.36}, "birefringence_at_long_wavelengths": 1.007, "birefringence_at_589_nm": 1.06, "abbe_number": null, "onset_of_direct_absorption_at_1_per_μm_eV": 0.82, "onset_above_band_gap_eV": 0.17, "onset_of_direct_absorption_at_10_per_μm_eV": 1.27, "direct_absorption_at_589_nm_per_μm": 47, "efficiency_of_an_ideal_solar_cell_0.5_μm_thick_by_direct_absorption_percent": 18.8}, "ground_state": {"method": "r²SCAN+rVV10", "program": "dft", "energy_above_hull_meV_per_atom": 10, "magnetic_order": "none"}, "notes_on_the_results": {"notes": ["Every transition is moved up by 0.10 eV, which without the coupling would make the least direct gap 1.02 eV, as in HSE06. The coupling narrows r²SCAN's least direct gap by 0.29 eV, to 0.63 eV, which the shift makes 0.73 eV. It narrows r²SCAN's band gap by 0.18 eV, and the same change turns the 0.82 eV in HSE06 into 0.65 eV.", "Some polarisation reaches 1 per μm at 0.78 eV, and at 1.00 eV all of them do, a spread of 0.22 eV. By axis, it is first reached at 0.84 eV along a, 1.00 eV along b and 0.78 eV along c.", "Up to 8 eV, the mean ε₂, smoothed by 0.1 eV, has a peak of 16 at 2.1 eV.", "Light of 589 nm lies above the direct gap, so the index there is the real part of a complex one, which we haven't tested and which can change fast with the wavelength. The mean index doesn't rise from 656 nm to 486, where it is 3.90 and 3.17, so it has no Abbe number.", "Sunlight (AM1.5G) offers 61.1 mA/cm² above the band gap of 0.65 eV, of which a film 500 nm thick on a mirror, with no reflection at its front, absorbs 55.1 by direct transitions. With only the radiative loss of a perfect absorber with that gap, a film's efficiency would be 18.8%.", "Without the coupling, by the same functional and shift, absorption would reach 1 per μm at 1.12 eV, which is 0.30 eV above its band gap of 0.82 eV; the spread between polarisations would be 0.31 eV; at 589 nm the absorption would be 49 per μm and the index 4.13; a film's efficiency would be 21.5%.", "The remaining notes are on the crystal's structure and ground state.", "Learned potentials relaxed some other structures of this formula and put them higher, and DFT didn't calculate them, so one may still be lower.", "At its size, the gap in r²SCAN+rVV10 is typically 20 to 40% too narrow, by our tests, and can be under half the real one."]}, "run_times": {"this_property": ["r²SCAN single point, 2 runs (8 atoms): 6 s (48 k-points) and 10 s (180 k-points) on 4 vCPUs (Intel Xeon).", "r²SCAN single point with band energies, 5 runs (8 atoms, 96 k-points): from 7 s (bands at 10 k-points) to 14 s (bands at 50 k-points) on 4 vCPUs (Intel Xeon), summing to 55 s.", "HSE06 single point with band energies (8 atoms, 105 k-points, bands at 8 k-points): 26 s on 16 vCPUs (Intel Xeon).", "r²SCAN+SOC single point with band energies (8 atoms, 105 k-points, with a search for the band edges over many further k-points): 6 s on 16 vCPUs (AMD EPYC).", "r²SCAN+SOC ground state and band symmetries (8 atoms, 96 k-points): 20 s on 16 vCPUs (AMD EPYC).", "r²SCAN+SOC single point with independent-particle optics (8 atoms, 216 k-points, 5,832-point k-mesh for the optics, 182 bands): 17 min on 16 vCPUs (Intel Xeon).", "r²SCAN single point with independent-particle optics (8 atoms, 216 k-points, 5,832-point k-mesh for the optics, 91 bands): 30 s on 16 vCPUs (AMD EPYC).", "r²SCAN single point with independent-particle optics (8 atoms, 150 k-points, 75-point k-mesh for the optics, 91 bands, k·p interpolation between the k-points): 42 s on 4 vCPUs (Intel Xeon).", "Together these used 5.1 vCPU-hours."]}}